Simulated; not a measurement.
{"subject": "ZnO with Hf on 2.78% of the Zn sites (1.2×10²¹ cm⁻³)", "series": ["Dopants on 2.78% of the Zn sites of ZnO (1.2×10²¹ cm⁻³)", "Hf on Zn in ZnO"], "host": {"name": "ZnO", "space_group": "P6_3mc", "conventional_vectors_ang": {"a": [3.235, 0.0, 0.0], "b": [-1.618, 2.802, 0.0], "c": [0.0, 0.0, 5.212]}, "about": "Its lattice was relaxed beforehand in our DFT code, with r²SCAN.", "conduction_edge_at": "Γ", "valence_edge_at": "Γ"}, "cell": {"about": "One neutral dopant in a periodic cell with the undoped lattice, so the dopants form an ordered array, all of them substitutional, with no pairs, clusters or compensating defects. It doesn't show whether so much can be dissolved, or how much of it would be active in a real sample. In particular, one neutral dopant can't form a negative DX centre by taking another's electron.", "formula": "Zn35O36Hf", "nearest_dopants_apart_ang": 9.7, "vectors_ang": [[9.706, 0.0, 0.0], [4.853, 8.406, 0.0], [0.0, 0.0, 10.423]]}, "structure": {"method": "r²SCAN in VASP 6.6.1 (our patched build), on a k-mesh of 3×3×3, through Γ, with our own optimiser. PBEsol first relaxed 6 starts with no symmetry in a cell of 72 atoms: the dopant on its site, with its neighbours moved out or in, with a bond broken in either of two ways, and shaken. r²SCAN then relaxed the lowest few there, each with the symmetry that it nearly had, and the best once more with no symmetry and a bond stretched. That search was repeated in a cell of 32 atoms, where free electrons cost more, and its best form, if new, was tried too. A form with less symmetry is taken only if it's lower by about 0.03 eV. In r²SCAN, a dopant whose valence differs from the replaced atom's began with a moment, and unless one is given lost it, or was lower without it. A hybrid's own relaxation, which wasn't run, might trap a carrier that this leaves free.", "known_error": "The search can miss a lower form for a dopant with two or more spare electrons. ", "site": "Zn site, beside 4 O", "point_group": "3m", "keeps_the_site's_symmetry": true, "dopant's_move_ang": 0.07, "bonds_ang": ["O 1.958", "O 1.958", "O 1.958", "O 1.964"], "the_replaced_atom's_bonds_ang": ["O 1.971", "O 1.971", "O 1.971", "O 1.978"], "atoms_near_the_dopant_ang": ["Hf 0.000 0.000 0.000", "O -1.626 -0.939 -0.556", "O 0.000 1.877 -0.556", "O 1.626 -0.939 -0.556", "O 0.000 0.000 1.964", "O 0.000 0.000 -3.012", "Zn -1.676 -0.968 -2.635", "Zn 0.000 1.935 -2.635", "Zn 1.676 -0.968 -2.635", "Zn 1.679 2.862 0.093", "Zn -1.639 -2.885 0.093", "Zn 3.318 0.023 0.093", "Zn 1.639 -2.885 0.093", "Zn -3.318 0.023 0.093", "Zn -1.679 2.862 0.093", "Zn -1.667 -0.962 2.753", "Zn 0.000 1.924 2.753", "Zn 1.666 -0.962 2.753", "O 3.222 1.860 -0.566", "O 0.000 -3.721 -0.566", "O -3.222 1.860 -0.566", "O 3.221 -0.003 2.047", "O 1.608 2.791 2.047", "O -1.613 -2.788 2.047", "O 1.613 -2.788 2.047", "O -3.221 -0.003 2.047", "O -1.608 2.791 2.047"]}, "lattice_strain": {"method": "r²SCAN in VASP 6.6.1 (our patched build): the doped cell's stress, less the undoped cell's and corrected for the plane waves' cutoff and the forces left on its atoms, over the host's stiffness. This is the strain that would free the cell, to first order, averaged over the dopant's orientations. It includes the free carriers' own effect. The bands below are at the undoped lattice, and the gap's further change is the undoped host's under this strain, in r²SCAN.", "known_error": "Against measured lattices, for 17 dopants in Si, Ge, diamond, GaAs, GaSb and two oxides, the median error in the strain over the dopants' density was 0.25 Å³, or 9%, with every sign right, which passed our check. In those oxides, Nb's in SrTiO₃ was 1% too large, and Sn's in In₂O₃ 37% too small. It has no layered host.", "mean_linear_strain_percent": 0.541, "by_axis_percent": {"across c": 0.608, "along c": 0.407}, "linear_strain_over_the_dopants'_density_ang3": 4.6, "gap's_further_change_eV": -0.022}, "bands": {"method": "Each method is a self-consistent run in VASP 6.6.1 (our patched build) on the structure above, with a Gaussian smearing of 0.08 eV and no spin–orbit coupling. Our own script unfolds its orbitals by projecting them on the host's Bloch states. A doped cell's band edge is where most of the weight of the host's edge state has gone, so the dopant's own states may lie in the gap beyond it. Where the dopant splits degenerate states, an edge or valley is the mean of those that fold onto one k-point of the cell. Changes are from the same cell with no dopant, and an edge's own shift is against the mean potential at the cores of the host's atoms beyond the dopant's neighbours. A share on an atom is that of the weight within all the atoms' spheres. Carriers count as free where over half of their orbital (or 35%, if that gives a whole number of them) lies on the host's few states nearest the edge, or nearly all on its nearest dozen, and the edge itself holds some. Two filled orbitals that share one such state evenly count as one. The plane waves reach 430 eV, with the PAW files Hf_pv, O_GW and Zn_GW. The undoped host's Fermi surface for that many carriers comes from fine k-meshes of its primitive cell, in the same method, at 0 K, and gives the rigid bands' values. The unfolded band's shift and slope at one pair of k-points then give the values with the dopant, and those with the same carriers in a uniform background in its place. Those points lie away from the array's Bragg planes, on HSE06's surface for the nearest of 0.5, 1, 2 or 3 carriers in the cell. An ordered array also slows an orbital just by mixing in the host's states that it folds nearby, as a random alloy wouldn't. So the slope is divided by that which the same mixture of up to 14 of the nearest would have in the rigid bands. The Fermi level and the edges keep the array's repulsion between those states, except among nearly level ones, whose mean is taken. The optical mass is ne²/ε₀ωp², with ωp unscreened, so a measured plasma edge lies lower by about √ε∞. It has no enhancement by phonons. None of these functionals has the carriers' dynamical screening, which narrows a real doped crystal's gap, and only the hybrid has part of their exchange. The absorption edge is the lowest vertical transition that the carriers don't block, whether or not it's allowed, with no excitons or band tails. The band that holds no carriers is taken to shift as its edge does. The array folds host states near the conduction edge onto each other, and the dopant's self-consistent potential mixes them. The scattering potential is the root-mean-square matrix element between those that first become nearly level, about 1.05 eV from the edge and 0.60 Å⁻¹ apart, times the cell's volume. Where a second band is nearly level at the same wavevector, the mean includes the element with it too, which may be zero by symmetry. In the Born approximation the rate of scattering between them goes as its square. It isn't a mobility, and says nothing of scattering between other states. It's left out where the dopant mixes them strongly with further levels.", "known_error": "The masses missed our check against measured plasma energies: for 10 pairs of host and dopant, HSE06's median error was 32%, and the meta-GGAs' 19 to 34%. In HSE06, Mo in In₂O₃ got no mass, and counts as a miss. P in Ge was within 1%, Sn in In₂O₃ about 10% too light, C in GaAs 45% too heavy, and Nb in SrTiO₃ 65% too light. Two labs' masses for Al in ZnO themselves differ by a factor of 1.8. The rise of the absorption edge, or of the Fermi level over the valence edge, missed our check: for 10 donors in oxides and GaN, HSE06's was always above the measured one, by a median of 0.24 eV, or 82%, and the meta-GGAs' by 0.23 to 0.29 eV. It had the right order in 39 of the 41 pairs of one lab's samples that differ by over 0.05 eV. The gap's narrowing by carriers missed our check: for Si in β-Ga₂O₃ and Zn in GaAs, HSE06 gave only about 12% of that inferred from measurements, and the meta-GGAs about 5%. In our tests on F in ZnO and Al in Si, a cutoff of 620 eV with finer grids moved the meta-GGAs' change of gap, Fermi level and mass by at most 1%. For Al in 54 atoms of Si, a finer k-mesh moved HSE06's by 3%, 1% and under 1%. The array's shape matters. For 147 dopants in two shapes of cell, scaled to one concentration, r²SCAN's change of gap differed by a median of 0.012 eV (28% of it), and for one in ten by over 0.04 eV, or more than its own size. Between two shapes of cell, for 120 donors and acceptors in r²SCAN, the dopant's effect on the Fermi level differed by a median of 0.006 eV (2% of its depth), and for one in ten by over 0.04 eV (9%). Its effect on the mass differed by under 4% of the mass for nine in ten.", "HSE06, a screened hybrid": {"k_mesh": "2×2×2, shifted off Γ", "spin": "It was run without spin.", "outcome": "Each dopant gives 2 free electrons to the host's conduction band, or 2.4×10²¹ cm⁻³.", "undoped_gap_eV": 2.514, "gap_change_eV": -0.249, "conduction_edge": {"shift_eV": -0.269, "weight_kept_percent": 99, "on_the_dopant_percent": 1.6}, "valence_edge": {"shift_eV": -0.02, "weight_kept_percent": 83, "on_the_dopant_percent": 0.1}, "free_electrons": {"with_the_dopant": {"fermi_level_above_the_conduction_edge_eV": 1.717, "fermi_level_above_the_valence_edge_eV": 3.982, "absorption_edge's_rise_eV": 1.686, "optical_mass_in_electron_masses": 0.52, "unscreened_plasma_energy_eV": 2.5}, "undoped_in_a_uniform_background": {"gap_change_eV": -0.243, "fermi_level_above_the_conduction_edge_eV": 1.751, "absorption_edge's_rise_eV": 1.727, "optical_mass_in_electron_masses": 0.514, "unscreened_plasma_energy_eV": 2.51}, "undoped_with_rigid_bands": {"fermi_level_above_the_conduction_edge_eV": 1.663, "absorption_edge's_rise_eV": 1.881, "optical_mass_in_electron_masses": 0.533, "optical_mass_by_axis": {"across c": 0.54, "along c": 0.52}, "unscreened_plasma_energy_eV": 2.47, "states_at_the_fermi_level_per_eV_cm3": 2.9e+21}}, "band_at_the_fermi_surface": {"slope_over_the_undoped_band's": 1.03, "with_only_the_seven_nearest_put_down_to_the_array": 1.02, "with_the_array's_own_slowing": 1.02, "weight_kept_percent": 98, "on_the_dopant_percent": 1.3, "mostly_in_its_shell": "s", "on_the_replaced_atom_when_undoped_percent": 1.2}, "scattering_potential_for_electrons_eV_ang3": 40.0}, "r²SCAN, a meta-GGA": {"k_mesh": "4×4×4, shifted off Γ", "spin": "It was run without spin.", "outcome": "Each dopant gives 2 free electrons to the host's conduction band, or 2.4×10²¹ cm⁻³.", "undoped_gap_eV": 1.232, "gap_change_eV": -0.061, "conduction_edge": {"shift_eV": -0.066, "weight_kept_percent": 99, "on_the_dopant_percent": 1.5}, "valence_edge": {"shift_eV": -0.005, "weight_kept_percent": 83, "on_the_dopant_percent": 0.1}, "free_electrons": {"with_the_dopant": {"fermi_level_above_the_conduction_edge_eV": 1.65, "fermi_level_above_the_valence_edge_eV": 2.821, "absorption_edge's_rise_eV": 1.798, "optical_mass_in_electron_masses": 0.571, "unscreened_plasma_energy_eV": 2.38}, "undoped_in_a_uniform_background": {"gap_change_eV": -0.05, "fermi_level_above_the_conduction_edge_eV": 1.691, "absorption_edge's_rise_eV": 1.85, "optical_mass_in_electron_masses": 0.565, "unscreened_plasma_energy_eV": 2.4}, "undoped_with_rigid_bands": {"fermi_level_above_the_conduction_edge_eV": 1.677, "absorption_edge's_rise_eV": 1.886, "optical_mass_in_electron_masses": 0.565, "optical_mass_by_axis": {"across c": 0.573, "along c": 0.551}, "unscreened_plasma_energy_eV": 2.39, "states_at_the_fermi_level_per_eV_cm3": 3.1e+21}, "rigid_bands'_change_with_spin_orbit_coupling": {"fermi_level's_depth_eV": 0.0, "optical_mass_percent": 0}}, "band_at_the_fermi_surface": {"slope_over_the_undoped_band's": 0.99, "with_only_the_seven_nearest_put_down_to_the_array": 0.99, "with_the_array's_own_slowing": 0.99, "weight_kept_percent": 98, "on_the_dopant_percent": 1.2, "mostly_in_its_shell": "s", "on_the_replaced_atom_when_undoped_percent": 1.2}, "scattering_potential_for_electrons_eV_ang3": 20.0}, "TASK, a meta-GGA made for band gaps": {"k_mesh": "4×4×4, shifted off Γ", "spin": "It was run without spin.", "outcome": "Each dopant gives 2 free electrons to the host's conduction band, or 2.4×10²¹ cm⁻³.", "undoped_gap_eV": 2.069, "gap_change_eV": -0.141, "conduction_edge": {"shift_eV": -0.136, "weight_kept_percent": 99, "on_the_dopant_percent": 1.4}, "valence_edge": {"shift_eV": 0.005, "weight_kept_percent": 83, "on_the_dopant_percent": 0.1}, "free_electrons": {"with_the_dopant": {"fermi_level_above_the_conduction_edge_eV": 1.602, "fermi_level_above_the_valence_edge_eV": 3.53, "absorption_edge's_rise_eV": 1.676, "optical_mass_in_electron_masses": 0.548, "unscreened_plasma_energy_eV": 2.43}, "undoped_in_a_uniform_background": {"gap_change_eV": -0.13, "fermi_level_above_the_conduction_edge_eV": 1.641, "absorption_edge's_rise_eV": 1.726, "optical_mass_in_electron_masses": 0.54, "unscreened_plasma_energy_eV": 2.45}, "undoped_with_rigid_bands": {"fermi_level_above_the_conduction_edge_eV": 1.615, "absorption_edge's_rise_eV": 1.83, "optical_mass_in_electron_masses": 0.543, "optical_mass_by_axis": {"across c": 0.55, "along c": 0.528}, "unscreened_plasma_energy_eV": 2.44, "states_at_the_fermi_level_per_eV_cm3": 3e+21}}, "band_at_the_fermi_surface": {"slope_over_the_undoped_band's": 0.99, "with_only_the_seven_nearest_put_down_to_the_array": 0.99, "with_the_array's_own_slowing": 0.98, "weight_kept_percent": 97, "on_the_dopant_percent": 1.2, "mostly_in_its_shell": "s", "on_the_replaced_atom_when_undoped_percent": 1.2}, "scattering_potential_for_electrons_eV_ang3": 31.0}, "LAK, a meta-GGA made for gaps and bonding": {"k_mesh": "4×4×4, shifted off Γ", "spin": "It was run without spin.", "outcome": "Each dopant gives 2 free electrons to the host's conduction band, or 2.4×10²¹ cm⁻³.", "undoped_gap_eV": 1.465, "gap_change_eV": -0.046, "conduction_edge": {"shift_eV": -0.05, "weight_kept_percent": 99, "on_the_dopant_percent": 1.6}, "valence_edge": {"shift_eV": -0.003, "weight_kept_percent": 82, "on_the_dopant_percent": 0.1}, "free_electrons": {"with_the_dopant": {"fermi_level_above_the_conduction_edge_eV": 1.616, "fermi_level_above_the_valence_edge_eV": 3.034, "absorption_edge's_rise_eV": 1.778, "optical_mass_in_electron_masses": 0.568, "unscreened_plasma_energy_eV": 2.39}, "undoped_in_a_uniform_background": {"gap_change_eV": -0.022, "fermi_level_above_the_conduction_edge_eV": 1.653, "absorption_edge's_rise_eV": 1.839, "optical_mass_in_electron_masses": 0.56, "unscreened_plasma_energy_eV": 2.41}, "undoped_with_rigid_bands": {"fermi_level_above_the_conduction_edge_eV": 1.645, "absorption_edge's_rise_eV": 1.853, "optical_mass_in_electron_masses": 0.561, "optical_mass_by_axis": {"across c": 0.567, "along c": 0.549}, "unscreened_plasma_energy_eV": 2.4, "states_at_the_fermi_level_per_eV_cm3": 3.1e+21}}, "band_at_the_fermi_surface": {"slope_over_the_undoped_band's": 0.99, "with_only_the_seven_nearest_put_down_to_the_array": 0.99, "with_the_array's_own_slowing": 0.98, "weight_kept_percent": 98, "on_the_dopant_percent": 1.3, "mostly_in_its_shell": "s", "on_the_replaced_atom_when_undoped_percent": 1.2}, "scattering_potential_for_electrons_eV_ang3": 24.0}, "agreement": "The methods agree on the number of free carriers. At the undoped lattice the gap narrows in HSE06, r²SCAN, TASK and LAK. Against the rigid bands', the optical mass changes by no more than 8% in HSE06, r²SCAN, TASK and LAK."}, "run_times": ["PBEsol relaxation of a doped cell in VASP, 6 runs (72 atoms): 341 to 937 s each on 16 vCPUs (AMD EPYC, Intel Xeon).", "r²SCAN relaxation of a doped cell in VASP, 7 runs (32 to 72 atoms): 1,377 to 4,789 s each on 32 vCPUs (AMD EPYC).", "PBEsol relaxation of a doped cell in VASP, 6 runs (32 atoms): 132 to 342 s each on 8 vCPUs (AMD EPYC).", "r²SCAN relaxation of a doped cell in VASP, 3 runs (32 atoms): 934 to 2,148 s each on 16 vCPUs (AMD EPYC, Intel Xeon).", "r²SCAN bands of the doped cell in VASP (72 atoms): 3,210 s on 32 vCPUs (AMD EPYC).", "r²SCAN stress of the doped cell in VASP (72 atoms): 2,858 s on 16 vCPUs (Intel Xeon).", "r²SCAN stress of the undoped cell in VASP (72 atoms): 1,327 s on 16 vCPUs (AMD EPYC).", "r²SCAN bands of the undoped cell in VASP (72 atoms): 650 s on 32 vCPUs (AMD EPYC).", "r²SCAN bands of the undoped cell with carriers in a uniform background in VASP (72 atoms): 1,123 s on 32 vCPUs (AMD EPYC).", "TASK bands of the doped cell in VASP (72 atoms): 1,177 s on 32 vCPUs (AMD EPYC).", "TASK bands of the undoped cell in VASP (72 atoms): 1,200 s on 32 vCPUs (AMD EPYC).", "TASK bands of the undoped cell with carriers in a uniform background in VASP (72 atoms): 1,132 s on 32 vCPUs (AMD EPYC).", "LAK bands of the doped cell in VASP (72 atoms): 878 s on 32 vCPUs (Intel Xeon).", "LAK bands of the undoped cell in VASP (72 atoms): 619 s on 32 vCPUs (AMD EPYC).", "LAK bands of the undoped cell with carriers in a uniform background in VASP (72 atoms): 574 s on 32 vCPUs (AMD EPYC).", "HSE06 bands of the doped cell in VASP (72 atoms): 4,373 s on 32 vCPUs (AMD EPYC).", "HSE06 bands of the undoped cell in VASP (72 atoms): 3,093 s on 32 vCPUs (AMD EPYC).", "HSE06 bands of the undoped cell with carriers in a uniform background in VASP (72 atoms): 3,571 s on 32 vCPUs (AMD EPYC)."]}